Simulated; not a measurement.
{"formula": "Mg4RuIrSi2", "space_group": "P-6m2", "property": "Mössbauer parameters", "of": {"nucleus": "99Ru"}, "method": {"name": "r²SCAN", "program": "dft", "known_error": "In our tests its isomer shifts missed 11 measured ones by 0.06 mm/s on average, of a range of 1.9."}, "notes": ["The parameters are for atoms at rest. Velocities are for the γ ray of 89.4 keV. The coupling is eQVzz, for the excited level's tabulated quadrupole moment Q of +231 mb (Stone, IAEA, INDC(NDS)-0833, 2021).", "The isomer shift is against Ru metal, from the density at the nucleus by a straight line that is fitted to the measured shifts of 11 sites. Four of those are complex ions, which we calculated in salts of our own choice. We haven't compared this nucleus's calculated couplings with measured ones.", "Spin–orbit coupling is left out, which can move the gradients at and beside Ir. In our tests it moved some heavy elements' by next to nothing, and Bi's in Bi₂Se₃ by over half."], "values": {"sites": {"Ru": {"isomer_shift_mm_per_s": -0.18, "quadrupole_coupling_mm_per_s": -0.76, "Vzz_1e21_V_per_m2": -9.75, "asymmetry": 0, "Vzz_axis": "along c"}}}, "structure": {"cell": {"a": 4.144, "c": 9.018}, "sites": [["Mg", "2g", 0, 0, 0.3343], ["Mg", "2h", "1/3", "2/3", 0.1665], ["Ru", "1a", 0, 0, 0], ["Ir", "1d", "1/3", "2/3", 0.5], ["Si", "1e", "2/3", "1/3", 0], ["Si", "1f", "2/3", "1/3", 0.5]], "relaxed_in": "r²SCAN", "starting_structure": "a calculated one from the Open Quantum Materials Database"}, "ground_state": {"method": "r²SCAN", "program": "dft", "energy_above_hull_meV_per_atom": 24, "magnetic_order": "none"}, "notes_on_the_results": {"notes": ["By Löwdin's projections, Ru's d orbitals hold 7.96 electrons, and dxy + dx²−y² − (dxz + dyz)/2 − dz² is −0.27, with z along the axis of Vzz. These counts move charge from anions to cations, so they compare only between sites with like neighbours, and to about 0.03 electron. A positive imbalance makes Vzz more positive, but uneven p orbitals, which aren't counted, often outweigh it."]}, "run_times": {"this_property": ["r²SCAN single point with electric field gradients (8 atoms, 3,600 k-points): 11 s on 16 vCPUs (AMD EPYC).", "r²SCAN single point with electric field gradients (8 atoms, 1,575 k-points): 22 s on 4 vCPUs (AMD EPYC).", "r²SCAN single point (8 atoms, 864 k-points): 19 s on 4 vCPUs (AMD EPYC).", "Together these used 5.7 vCPU-minutes."]}}